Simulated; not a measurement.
{"material": "amorphous Si₅₈Ge₃₃B₉ oxide", "family": "silicate glasses and oxynitrides", "design": {"base": "Si", "second": "Ge", "second_percent": 33, "third": "B", "third_percent": 9, "fourth": null, "fourth_percent": 0, "nitrogen": 0}, "nominal_atomic_percent": {"B": 3.05, "Ge": 11.17, "O": 66.16, "Si": 19.63}, "method": "One cell of this glass, which learned potentials quenched from the melt and DFT then relaxed. One cell's values scatter about the glass's. Springs kept the hot anions from pairing. So fast a quench leaves more disorder than a real glass has, and the composition may really crystallise or unmix. VASP then calculated the cells in r²SCAN+rVV10 at one k-point, without spin. A cell counts as relaxed if no force is over 0.15 eV/Å. A learned potential proposes how the ions follow a strain or a field, and directions in which it slides are pinned. That can leave one cell's modulus a fifth too high. The moduli are Voigt's averages, an upper bound. Neighbours are counted within 1.32 times the cation's usual distance to its three nearest anions, and their means are over the cations. The mean bond length averages each kind of bond's median. The formation energy is from the elements' crystals and molecules, whose runs had their own cutoff and k-meshes, with no correction. The electrons' responses are plain r²SCAN's. The spectrum is of independent electrons on a finer mesh, with the empty bands raised by HSE06's shift. Tauc's line is fitted where α is 30,000 to 200,000 per cm, and no gap is given where it ends well below the cells' lowest transitions. The index is at 633 nm, from ε∞ in a finite field, with that spectrum's dispersion.", "check_against_measurements": {"summary": "Against measurements on dense films and bulk glasses of oxides and oxynitrides, this method's mean error, and its root-mean-square error in a change, were: density 1% low and 5% (45 cases); Young's modulus 18% low and 21% (29 cases); index 1% high and 3% (34 cases); dielectric constant κ 3% low and 37% (76 cases); Tauc gap 13% low and 23% (31 cases, and 1 with no value). Over amorphous materials of all sorts, they were 1% high and 2% for 50 bond lengths, and 1% high and 13% for 53 coordination numbers. No formation energy or thermal conductivity was compared.", "properties": {"density": {"bar": "met", "least_change_taken_as_resolved": "12%"}, "Young's modulus": {"bar": "missed, with an error in a change of 21% (23% among films), against a bar of 11% and 64% for predicting no change", "least_change_taken_as_resolved": "26%"}, "refractive index": {"bar": "missed, with an error in a change of 4.1% among films, against a bar of 3.5% and 19% for predicting no change", "least_change_taken_as_resolved": "7%"}, "dielectric constant κ": {"bar": "missed, with an error in a change of 37% (45% among films), against a bar of 15% and 90% for predicting no change", "least_change_taken_as_resolved": "57%"}, "Tauc gap": {"bar": "missed, with an error in a change of 23%, against a bar of 9% and 39% for predicting no change", "least_change_taken_as_resolved": "26%"}, "mean bond length": {"bar": "missed, with an error in a change of 2.7% among films, against a bar of 2% and 22% for predicting no change", "least_change_taken_as_resolved": "4%"}, "mean coordination number": {"bar": "missed, with an error in a change of 13% (15% among films), against a bar of 10% and 69% for predicting no change", "least_change_taken_as_resolved": "17%"}}}, "atoms_in_the_cell": {"B": 2, "Ge": 11, "O": 65, "Si": 20}, "density_g_per_cm3": 2.594, "youngs_modulus_gpa": 49.732, "mean_coordination": 3.97, "mean_bond_length_angstrom": 1.656, "formation_energy_ev_per_atom": -2.492, "bulk_modulus_gpa": 22.905, "shear_modulus_gpa": 21.848, "failures": [], "structure_from_the_learned_potential": {"cubic_cell_side_angstrom": 11.637, "positions_angstrom": {"B": [[2.231, 8.766, 1.83], [2.877, 0.299, 4.645]], "Ge": [[4.413, 7.672, 0.215], [1.198, 10.982, 0.526], [8.38, 2.939, 5.898], [1.333, 2.042, 8.973], [10.899, 4.941, 5.105], [8.546, 4.545, 8.606], [1.283, 3.896, 6.617], [3.158, 7.912, 4.337], [2.152, 10.763, 9.196], [0.204, 7.002, 2.677], [4.243, 4.684, 11.078]], "O": [[2.691, 8.635, 5.843], [2.558, 4.676, 0.084], [2.198, 10.321, 10.891], [1.093, 2.311, 7.266], [7.429, 3.558, 4.595], [0.243, 3.391, 0.089], [4.894, 10.1, 5.813], [0.349, 6.795, 0.98], [8.117, 1.202, 5.903], [10.715, 8.293, 2.728], [8.578, 8.173, 6.378], [7.199, 6.065, 5.654], [4.344, 6.456, 10.641], [6.387, 10.677, 3.483], [7.509, 5.832, 0.863], [9.99, 3.444, 5.429], [1.749, 10.02, 1.908], [9.66, 10.133, 9.679], [0.127, 5.198, 6.652], [5.238, 9.121, 11.326], [2.572, 11.287, 5.82], [0.503, 10.391, 8.812], [11.508, 1.507, 9.766], [9.0, 1.0, 10.283], [5.198, 4.559, 5.427], [8.666, 9.509, 3.691], [11.069, 10.839, 0.629], [0.174, 5.592, 3.646], [7.268, 9.302, 1.411], [4.328, 8.944, 3.551], [2.886, 4.546, 6.517], [1.856, 7.927, 3.014], [11.449, 8.273, 10.37], [7.318, 10.567, 10.754], [9.823, 1.351, 7.804], [2.849, 8.165, 0.832], [9.709, 6.504, 11.267], [10.724, 1.544, 1.72], [7.53, 7.879, 10.825], [3.25, 9.984, 8.064], [8.652, 11.442, 1.925], [2.072, 1.298, 4.228], [3.424, 6.247, 4.484], [9.708, 6.229, 5.047], [5.179, 4.536, 0.961], [1.195, 2.99, 2.409], [2.545, 0.819, 9.119], [10.832, 9.044, 5.206], [3.217, 3.688, 3.985], [4.622, 3.617, 9.853], [10.823, 10.915, 3.234], [1.661, 3.661, 9.464], [9.469, 10.669, 6.546], [10.666, 8.583, 7.827], [7.722, 5.348, 9.91], [6.375, 5.435, 3.196], [7.739, 3.491, 7.458], [1.491, 1.056, 0.679], [9.744, 3.494, 9.372], [0.414, 5.683, 10.36], [3.959, 11.571, 3.879], [0.817, 3.497, 4.914], [7.768, 11.454, 8.311], [9.084, 5.875, 7.603], [5.29, 7.098, 1.608]], "Si": [[1.856, 2.839, 3.837], [8.747, 0.341, 7.121], [8.107, 6.38, 11.109], [6.576, 4.921, 4.689], [9.99, 1.887, 9.333], [3.667, 4.764, 5.112], [1.235, 4.378, 10.867], [0.474, 2.238, 1.192], [3.375, 10.012, 6.452], [6.085, 5.675, 1.637], [8.427, 11.184, 9.783], [6.855, 9.2, 11.48], [9.88, 9.12, 6.527], [10.286, 9.468, 3.751], [10.277, 11.625, 1.857], [4.979, 10.335, 4.182], [8.62, 6.566, 6.207], [7.716, 10.263, 2.617], [11.269, 6.847, 11.145], [10.983, 9.328, 9.226]]}}, "structure_relaxed_by_dft": {"cubic_cell_side_angstrom": 11.574, "positions_angstrom": {"B": [[2.209, 8.715, 1.815], [2.772, 0.26, 4.631]], "Ge": [[4.35, 7.6, 0.179], [1.204, 10.946, 0.535], [8.35, 2.916, 5.87], [1.359, 2.014, 8.92], [10.882, 4.901, 5.117], [8.473, 4.513, 8.582], [1.29, 3.906, 6.688], [3.146, 7.816, 4.3], [2.176, 10.702, 9.164], [0.183, 6.968, 2.666], [4.272, 4.598, 10.922]], "O": [[2.691, 8.505, 5.83], [2.581, 4.656, 0.033], [2.221, 10.268, 10.858], [1.112, 2.261, 7.207], [7.434, 3.57, 4.557], [0.26, 3.416, 0.067], [4.85, 10.034, 5.767], [0.324, 6.712, 0.973], [8.093, 1.178, 5.843], [10.65, 8.281, 2.661], [8.56, 8.157, 6.357], [7.156, 6.075, 5.616], [4.356, 6.404, 10.521], [6.319, 10.641, 3.441], [7.481, 5.847, 0.894], [9.97, 3.402, 5.442], [1.757, 9.979, 1.915], [9.595, 10.075, 9.616], [0.119, 5.197, 6.7], [5.163, 9.076, 11.264], [2.492, 11.159, 5.802], [0.508, 10.389, 8.789], [11.472, 1.493, 9.738], [8.957, 0.997, 10.239], [5.199, 4.51, 5.445], [8.611, 9.478, 3.679], [11.008, 10.79, 0.607], [0.202, 5.578, 3.66], [7.214, 9.238, 1.402], [4.279, 8.886, 3.501], [2.886, 4.557, 6.53], [1.826, 7.879, 3.005], [11.413, 8.279, 10.356], [7.256, 10.521, 10.697], [9.781, 1.372, 7.767], [2.783, 8.081, 0.809], [9.652, 6.479, 11.147], [10.649, 1.569, 1.67], [7.454, 7.843, 10.742], [3.239, 9.879, 8.037], [8.587, 11.391, 1.898], [1.948, 1.257, 4.234], [3.428, 6.147, 4.399], [9.677, 6.182, 5.049], [5.187, 4.489, 0.902], [1.15, 3.01, 2.433], [2.593, 0.817, 9.087], [10.814, 8.976, 5.151], [3.218, 3.575, 4.04], [4.602, 3.527, 9.709], [10.765, 10.891, 3.21], [1.606, 3.679, 9.333], [9.509, 10.628, 6.516], [10.677, 8.53, 7.788], [7.629, 5.294, 9.887], [6.298, 5.405, 3.185], [7.679, 3.459, 7.422], [1.501, 1.084, 0.694], [9.707, 3.493, 9.34], [0.438, 5.702, 10.253], [3.86, 11.498, 3.854], [0.823, 3.538, 4.948], [7.735, 11.391, 8.243], [9.006, 5.861, 7.599], [5.211, 7.048, 1.594]], "Si": [[1.81, 2.81, 3.861], [8.734, 0.337, 7.07], [8.046, 6.357, 11.049], [6.546, 4.908, 4.673], [9.955, 1.887, 9.302], [3.665, 4.701, 5.119], [1.25, 4.396, 10.767], [0.472, 2.27, 1.182], [3.341, 9.907, 6.422], [6.035, 5.64, 1.622], [8.366, 11.131, 9.729], [6.779, 9.156, 11.413], [9.888, 9.07, 6.49], [10.234, 9.437, 3.716], [10.209, 0.014, 1.827], [4.913, 10.284, 4.135], [8.579, 6.549, 6.19], [7.654, 10.216, 2.597], [11.212, 6.83, 11.07], [10.941, 9.302, 9.187]]}}, "run_times": ["melt and quench on the learned potential PET-MAD-S 1.6 (with VASP's single points, to correct its pressure), 6 runs (98 to 103 atoms): 6,234 to 13,692 s each on 4 vCPUs (AMD EPYC).", "r²SCAN+rVV10 relaxation in VASP, 6 runs (98 to 103 atoms): 489 to 1,273 s each on 16 vCPUs (AMD EPYC, Intel Xeon).", "r²SCAN response to a field in VASP, 4 runs (101 to 103 atoms): 1,903 to 2,967 s each on 16 vCPUs (AMD EPYC).", "r²SCAN+rVV10 force constants in VASP, 4 runs (101 to 103 atoms): 1,482 to 2,052 s each on 16 vCPUs (AMD EPYC, Intel Xeon).", "r²SCAN+rVV10 elastic constants in VASP, 6 runs (98 to 103 atoms): 1,487 to 3,022 s each on 16 vCPUs (AMD EPYC, Intel Xeon).", "HSE06 levels in VASP, 4 runs (101 to 103 atoms): 229 to 352 s each on 16 vCPUs (AMD EPYC).", "r²SCAN optical spectrum in VASP, 4 runs (101 to 103 atoms): 828 to 1,166 s each on 16 vCPUs (AMD EPYC).", "r²SCAN response to a field in VASP (again, by damped steps, as the Born charges had missed their sum rule), 2 runs (101 to 103 atoms): 3,317 to 3,344 s each on 16 vCPUs (AMD EPYC)."]}